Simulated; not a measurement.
{"formula": "FePt", "space_group": "P4/mmm", "property": "plasma frequency and Fermi velocity", "method": {"name": "r²SCAN", "program": "The DFT code and BoltzTraP2 26.3.1", "known_error": "In our tests on 28 metals, its plasma frequencies missed the measured ones by 13% in the median and were mostly too high, most of all in the magnets Fe and FeSn, at 1.7 and 2.6 times the measured."}, "notes": ["BoltzTraP2 interpolated the bands from 585 irreducible k-points. The sums over the Fermi surface are at 300 K, without spin–orbit coupling. The plasma frequency is Drude's, unscreened. All electrons are taken to have one mean free path λ, which isn't calculated. Correlations that make electrons heavier are left out.", "These are the figures of the magnetic order that is given, and can change much with that order.", "The remaining notes are on the crystal's structure and ground state.", "r²SCAN can give a metal moments that are too large, or that the real one lacks, and can choose the wrong order."], "structure": {"cell": {"a": 2.732, "c": 3.726}, "sites": [["Fe", "1a", 0, 0, 0], ["Pt", "1d", 0.5, 0.5, 0.5]], "relaxed_in": "r²SCAN", "starting_structure": "a measured one from the Crystallography Open Database"}, "values": {"plasma_frequency_eV": 6.93, "rms_fermi_velocity_1e5_m_per_s": 6.39, "resistivity_times_mean_free_path_1e-16_ohm_m2": 7.81, "lowest_plasma_frequency_eV": 6.76, "highest_plasma_frequency_eV": 7.02, "resistivity_times_mean_free_path_along_best_axis_1e-16_ohm_m2": 7.1, "resistivity_times_mean_free_path_along_worst_axis_1e-16_ohm_m2": 9.73, "spin_polarisation_of_current_percent": 33}, "ground_state": {"method": "r²SCAN", "program": "dft", "energy_above_hull_meV_per_atom": 0, "magnetic_order": "ferromagnetic"}, "notes_on_the_results": {"notes": ["The plasma frequency is 7.02 eV in the ab plane and 6.76 along c, with a root mean square of 6.93.", "The resistivity times λ is 7.10 × 10⁻¹⁶ Ω m² in the ab plane and 9.73 along c, with a harmonic mean of 7.81.", "The mean plasma frequency is 5.65 eV for the majority spin and 4.01 eV for the minority spin, which add in squares. In these sums the two spins have 0.14 and 0.49 states per eV and atom, with root-mean-square velocities of 11.2 and 4.18 × 10⁵ m/s. With one relaxation time, the current's spin polarisation is 33%, in favour of the majority spin."]}, "run_times": {"this_property": ["r²SCAN single point with band energies, 3 runs (2 atoms, 7,776 k-points, spin-polarised): from 16 s (bands at 245 k-points) to 39 s (bands at 585 k-points) on 4 vCPUs (AMD EPYC), summing to 74 s.", "BoltzTraP2, band interpolation and Boltzmann transport, 2 runs (2 atoms, 7 bands): 12 s (585 irreducible k-points) and 14 s (245 irreducible k-points) on 4 vCPUs (Intel Xeon).", "Together these used 6.7 vCPU-minutes."]}}